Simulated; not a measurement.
{"formula": "SrCaFeO4", "space_group": "I4mm", "property": "Bader charges", "method": {"name": "r²SCAN+U (U = 2.5 eV on Fe), with Bader's analysis of the density", "program": "our DFT code", "known_error": "In our tests on over 100 crystals, our DFT code's and VASP's mean charges of an element differed by 0.01 e in the median, and by about 0.3 e at most, in perchlorates, where our DFT code's match a calculation with all the electrons."}, "notes": ["Sites are numbered by element in the order of the structure's list, and are given only where an element's atoms differ by 0.05 e or more.", "A Bader charge is not an oxidation state: in a salt it's usually smaller, and in an alloy it also counts how the atoms share the space.", "Our own script averages the atoms' charges, and gives any maximum of the density on a bond between two like atoms of a non-metal or metalloid to those atoms.", "Electrons between the atoms, as in an electride, count as an atom's unless the density has a maximum there.", "The remaining notes are on the crystal's structure and ground state.", "r²SCAN+U can choose the wrong magnetic order, or give one to a crystal that really has none."], "caution": "The crystal's structure or ground state is in some doubt; see the notes after the results.", "values": {"mean_charges_e": {"Sr": 1.59, "Ca": 1.6, "Fe": 1.95, "O": -1.29}, "charges_of_unlike_sites_e": {"O1": -1.35, "O2": -1.3, "O3": -1.25}, "mean_basin_volumes_Å3": {"Sr": 15.6, "Ca": 12.2, "Fe": 6.5, "O": 13.4}}, "structure": {"cell": {"a": 3.807, "c": 12.115}, "sites": [["Sr", "2a", 0, 0, 0], ["Ca", "2a", 0, 0, 0.2861], ["Fe", "2a", 0, 0, 0.6462], ["O", "2a", 0, 0, 0.4825], ["O", "2a", 0, 0, 0.8037], ["O", "4b", 0, 0.5, 0.1493]], "relaxed_in": "r²SCAN+U (U = 2.5 eV on Fe)", "starting_structure": "a calculated one from the Alexandria database"}, "ground_state": {"method": "r²SCAN+U", "program": "our DFT code", "energy_above_hull_meV_per_atom": 26, "magnetic_order": "ferromagnetic"}, "notes_on_the_results": {"notes": ["The remaining notes are on the crystal's structure and ground state.", "The Fe ions lie on a symmetry axis and, by a rough count from the net moment, may have their d level partly filled, and no run started from a Jahn–Teller distortion that alternates from ion to ion. So r²SCAN+U could have missed a gap that needs such a distortion, or an order of the orbitals or charges.", "The crystal comes out as a metal with its U, which suits insulators: a U favours moments, and an order of charges or orbitals that would open a gap can be missed."]}, "run_times": {"this_property": ["Our DFT code, r²SCAN+U single point with Bader charges (7 atoms, 1,600 k-points, spin-polarised): 2.6 min on 4 vCPUs (Intel Xeon)."]}}